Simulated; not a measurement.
{"formula": "CaAl2Te4", "space_group": "Cccm", "property": "effective masses", "method": {"name": "r²SCAN+rVV10 without spin–orbit coupling or phonons, as the bare bands' conductivity masses, averaged over each edge's carriers at 300 K", "program": "The DFT code and BoltzTraP2 26.3.1", "known_error": "In our tests against HSE06 with spin–orbit coupling, r²SCAN's mean masses were 8% off for the electrons of 12 semiconductors and 13% off for the holes of nine, which were mostly too light."}, "notes": ["A carrier's mass is the harmonic mean over directions.", "The distance to the next band is the least at one k-point, among the states within 0.1 eV of the edge.", "Spin–orbit coupling on its heavy atoms can change the masses markedly.", "Spin–orbit coupling splits a degenerate valence top, and can make the holes' density-of-states mass lighter.", "Coordinates of k are in the reciprocal axes of the conventional cell.", "The remaining notes are on the crystal's structure and ground state.", "The gap in r²SCAN+rVV10 is typically 20 to 30% too narrow, by our tests.", "With spin–orbit coupling a gap in r²SCAN+rVV10 is usually too narrow, so it needn't be nearer the real one than the gap without."], "values": {"electron_mass_mₑ": 0.32, "electron_masses_by_direction_mₑ": {"along a": 0.28, "along c": 0.34, "along b": 0.35}, "electron_density_of_states_mass_mₑ": 0.31, "effective_density_of_conduction_states_at_300_K_per_cm3": 4.4e+18, "conduction_bottom_at": "zone-boundary point k = (0, 1, 0)", "distance_to_the_next_conduction_band_eV": 0.78, "hole_mass_mₑ": 0.55, "hole_masses_by_direction_mₑ": {"along b": 0.35, "along c": 0.68, "along a": 0.87}, "hole_density_of_states_mass_mₑ": 1.1, "effective_density_of_valence_states_at_300_K_per_cm3": 2.8e+19, "valence_top_at": "zone-boundary point k = (0, 0, 0.5)", "distance_to_the_next_valence_band_eV": 0.0}, "structure": {"cell": {"a": 6.725, "b": 11.442, "c": 11.448}, "sites": [["Ca", "4a", 0, 0, 0.25], ["Al", "8l", 0.0013, 0.2594, 0], ["Te", "8k", 0.25, 0.25, 0.1769], ["Te", "8l", 0.2346, 0.9262, 0]], "relaxed_in": "r²SCAN+rVV10", "starting_structure": "a calculated one from the Alexandria database"}, "ground_state": {"method": "r²SCAN+rVV10", "program": "dft", "energy_above_hull_meV_per_atom": 8, "magnetic_order": "none"}, "notes_on_the_results": {"notes": ["Two bands meet at the valence top, to within 5 meV."]}, "run_times": {"this_property": ["r²SCAN+rVV10 single point with band energies, 6 runs (14 atoms, 24 k-points): from 9 s (bands at 32 k-points) to 30 s (bands at 320 k-points) on 16 vCPUs (AMD EPYC), summing to 2.2 min.", "BoltzTraP2, band interpolation and Boltzmann transport (14 atoms, 5 bands, 670 irreducible k-points): 13 s on 4 vCPUs (AMD EPYC).", "Together these used 36 vCPU-minutes."]}}